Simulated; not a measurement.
{"formula": "Sr2Au3Ga2", "space_group": "Cmcm", "property": "electric field gradients and quadrupole couplings", "method": {"name": "r²SCAN", "program": "dft", "known_error": "These runs use's own PAW data, which differ from the ground state's."}, "notes": ["The gradients are for atoms at rest. Vzz is the tensor's principal value of largest size. A coupling is the size of eQVzz/h, for the isotope's tabulated quadrupole moment Q (Stone, IAEA, INDC(NDS)-0833, 2021). A site's number counts its element's sites in the structure's order.", "Spin–orbit coupling is left out, which can move the gradients at and beside Au. In our tests it moved some heavy elements' by next to nothing, and Bi's in Bi₂Se₃ by over half."], "caution": "Some of these results are doubtful; see the notes after them.", "values": {"sites": {"Sr1": {"Vzz_1e21_V_per_m2": 1.8, "asymmetry": 0.89, "isotope": "87Sr", "quadrupole_coupling_size_MHz": 13.3, "highest_NQR_line_MHz": 2.06}, "Sr2": {"Vzz_1e21_V_per_m2": -4.09, "asymmetry": 0.94, "isotope": "87Sr", "quadrupole_coupling_size_MHz": 30.2, "highest_NQR_line_MHz": 4.65}, "Au1": {"Vzz_1e21_V_per_m2": 22.4, "asymmetry": 0.8, "Vzz_axis": "along b", "isotope": "197Au", "quadrupole_coupling_size_MHz": 296, "highest_NQR_line_MHz": 163}, "Au2": {"Vzz_1e21_V_per_m2": -32.5, "asymmetry": 0.96, "Vzz_axis": "along b", "isotope": "197Au", "quadrupole_coupling_size_MHz": 430, "highest_NQR_line_MHz": 246}, "Ga": {"Vzz_1e21_V_per_m2": 5.66, "asymmetry": 0.28, "isotope": "69Ga", "quadrupole_coupling_size_MHz": 23.4, "highest_NQR_line_MHz": 11.9}}}, "structure": {"cell": {"a": 4.379, "b": 19.802, "c": 7.514}, "sites": [["Sr", "4c", 0, 0.0544, 0.25], ["Sr", "4c", 0, 0.844, 0.25], ["Au", "4c", 0, 0.221, 0.25], ["Au", "8f", 0, 0.4344, 0.0568], ["Ga", "8f", 0, 0.3076, 0.5616]], "relaxed_in": "r²SCAN", "starting_structure": "a calculated one from the Alexandria database"}, "ground_state": {"method": "r²SCAN", "program": "dft", "energy_above_hull_meV_per_atom": 12, "magnetic_order": "none"}, "notes_on_the_results": {"notes": ["By Löwdin's projections in the DFT code, Au1's d orbitals hold 9.56 electrons, and dxy + dx²−y² − (dxz + dyz)/2 − dz² is −0.07, with z along the axis of Vzz; Au2's d orbitals hold 9.68 electrons, and dxy + dx²−y² − (dxz + dyz)/2 − dz² is +0.04, with z along the axis of Vzz. These counts move charge from anions to cations, so they compare only between sites with like neighbours, and to about 0.03 electron. A positive imbalance makes Vzz more positive, but uneven p orbitals, which aren't counted, often outweigh it.", "The gradient at Au1 and Au2 is less sure than the known error says. Those of linear gold(I) were 11 to 38% too small, and those of square-planar gold(III) up to 1.9 mm/s off, most of all where the measured one is near zero.", "At Sr1, Sr2 and Ga, a coarser mesh of k-points may change the gradient by up to a quarter, or by 0.04 × 10²¹ V/m² where it is small.", "Where the asymmetry is near 1, Vzz's sign and axis say little."]}, "run_times": {"this_property": ["r²SCAN single point with electric field gradients (14 atoms, 756 k-points): 1.7 min on 4 vCPUs (Intel Xeon).", "r²SCAN single point with electric field gradients on a coarser k-mesh as a check (14 atoms, 320 k-points): 47 s on 4 vCPUs (Intel Xeon).", "r²SCAN single point (14 atoms, 320 k-points): 23 s on 16 vCPUs (AMD EPYC).", "Together these used 16 vCPU-minutes."]}}